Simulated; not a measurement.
{"formula": "Ba3AlGe2", "space_group": "Pnma", "property": "barrier to an atom's migration", "of": {"atom": "Ba", "mechanism": "vacancy", "path": "the easiest"}, "method": {"name": "r²SCAN in a supercell, on paths from nudged elastic bands in the learned potential PET-OMat", "program": "The DFT code, with UPET 0.3.1 and ASE 3.30 for the paths", "known_error": "For vacancies in eight pure metals in our tests, plain r²SCAN missed measured barriers by 0.12 eV on average."}, "notes": ["The barrier is the least energy, above the lowest form of one isolated vacancy, at which the hops that were found join into an endless path. The energy to make the vacancy, its binding to other defects, and zero-point motion are left out.", "The supercell has 72 atoms and repeats every 13.3 Å, with the crystal's lattice held. The vacancy is neutral, since the crystal is a metal.", "The potential's own figures and the size corrections come from structures that the learned potential PET-OMat relaxed and DFT didn't. The potential was trained on PBE.", "Only hops between Ba's own sites were tried, though in an alloy a path through another element's may be lower.", "Each energy has its own size correction, for the strain between the defect and its periodic copies, which the potential finds in a cell of 288 atoms.", "PET-OMat takes no spins as input, and learned mostly from parallel ones.", "An element's sites are numbered in the order in which the structure lists them.", "The search follows a limited number of forms and hops, and can miss a lower path.", "Fixed settings of the search for hops, unless a run says otherwise: BFGS relaxes the defect's forms to 0.015 eV/Å or for 150 steps, whichever comes first. Each hop is first relaxed halfway along, in up to 5 of the roomiest ways past the atoms in between. Only hops that may bear on a barrier, and a few more, get a band, by one of those ways. Another way gets one only if its middle lies below that band's top, so a lower way can be missed. A band starts with 5 to 9 images between its ends, and has springs of 1 eV/Å² and the improved tangent. FIRE moves it to 0.3 eV/Å or for 25 steps, and then, with its top image climbing and looser limits for the others, to 0.04 eV/Å or for 80 steps. A band that passes a resting place is split there. A top image that hasn't settled is then moved on its own, by BFGS. A hop is given up if its ends relax to other places, if over 0.12 eV/Å is left on its top image, or if an atom jumps over 2.2 Å between images. In a larger cell BFGS relaxes each form and saddle to 0.01 eV/Å or for 110 steps, with a saddle kept from moving along its unstable mode, or along its band if none is found. It counts as lost there if its fastest atom's distance to one of its 4 nearest neighbours changes by over 0.3 Å. Any band still running 120 minutes into the search is stopped, and so is any relaxation at 180 minutes.", "Fixed settings of the denser bands in PET-OMat: up to 12 hops that still have no saddle, and may decide the easiest path or the barrier that was asked for, get such bands from two starts, and keep the lower. Those have 7 to 35 images between their ends, whatever number the run has set, and springs of 5 eV/Å². FIRE moves them whole for up to 250 steps, and only then do their top images climb, by BFGS. They are given up 220 minutes into the search, and in this potential the search's other two limits on time are 180 minutes longer than usual.", "Fixed settings of DFT's correction of a hop: it takes up to 10 quasi-Newton steps, which start from the potential's force constants and move no atom over 0.2 Å. They end once the next is predicted to change the energy by under 0.02 eV, or 0.06 after the last that is allowed, and that change is added. A saddle whose first forces reach 0.15 eV/Å (rms) is also tested by a step off it, if any step is left."], "caution": "The crystal's structure or ground state is in some doubt; see the notes after the results.", "values": {"barrier_eV": 0.61, "path_crosses_the_crystal": "along b", "hops_calculated_in_DFT": [{"between": "Ba2 and Ba3", "length_Å": 4.14, "saddle_above_the_lowest_form_eV": 0.61}, {"between": "Ba2 and Ba1", "length_Å": 4.29, "saddle_above_the_lowest_form_eV": 0.68}], "neighbours_of_the_moving_atom": {"at_the_limiting_saddle": "2 Ge at 3.26 to 3.46 Å and 1 Al at 3.58 Å", "nearest_other_atom_there": "Ba at 3.84 Å", "nearest_Ge_there_had_they_not_moved": "3.14 to 3.47 Å", "nearest_Ge_when_it_is_on_its_lattice_site": "5 at 3.43 to 3.65 Å"}, "size_correction_in_the_barrier_eV": -0.01, "by_the_learned_potential_alone": {"barrier_eV": 0.61, "energies_along_the_limiting_hop_without_size_correction_eV": [0.0, 0.11, 0.34, 0.55, 0.62, 0.53, 0.4, 0.32, 0.27], "limiting_hop_bows_by_Å": 0.3}}, "structure": {"cell": {"a": 13.257, "b": 4.575, "c": 13.742}, "sites": [["Ba", "4c", 0.0792, 0.25, 0.1143], ["Ba", "4c", 0.181, 0.25, 0.8043], ["Ba", "4c", 0.3777, 0.25, 0.0597], ["Al", "4c", 0.1433, 0.25, 0.3624], ["Ge", "4c", 0.2976, 0.25, 0.4773], ["Ge", "4c", 0.4484, 0.25, 0.8194]], "relaxed_in": "r²SCAN", "starting_structure": "a guess, made by putting other elements into a known structure and scaling its cell"}, "ground_state": {"method": "r²SCAN", "program": "dft", "energy_above_hull_meV_per_atom": 47, "magnetic_order": "ferromagnetic", "kind_of_order_is_decided_in_this_method": false}, "notes_on_the_results": {"notes": ["As the potential relaxes it, without DFT, the vacancy is lowest at Ba2. It is 0.19 eV higher at Ba1 and 0.28 eV higher at Ba3.", "The supercell's net moment is 1.1 μB with the vacancy at rest, and 2.0 at the saddle. Each was started from one pattern of spins, and other states of the spins or orbitals, which weren't searched, could shift the barrier.", "On the potential's vacancy and saddle, r²SCAN found forces of 0.06 eV/Å (rms). Relaxing them in r²SCAN moved atoms by up to 0.14 Å. That took 1 step for the vacancy and 1 step for the saddle.", "Of 13 candidate hops, the potential has a finished band for 9. With no correction for the cell's size, it has the limiting hop's top at 0.62 eV. The lowest hops that this calculation left to the potential are one from Ba1 to Ba3, of 4.03 Å in the ac plane, with its top at 0.60 eV; one from Ba3 to Ba3, of 4.29 Å, at 0.92 eV; one from Ba2 to Ba1, of 4.47 Å in the ac plane, at 1.07 eV. Those with no finished band include one from Ba3 to Ba3, of 4.58 Å along b, whose roughly relaxed middle lies at 1.55 eV.", "By the potential alone, on structures that it relaxed and with its size corrections, joining hops into one network in the ab plane takes 0.04 eV more than its own easiest path.", "Joining hops into one network in all three directions takes 0.77 eV without a size correction, by a calculation that rests partly on structures which only the potential relaxed.", "In the supercell the potential has 0.62 eV for the saddle that limits its own easiest path, and on the same structures, with no atom moved, a second potential, MACE-MPA-0, has 0.57 eV.", "The remaining notes are on the crystal's structure and ground state.", "The magnetic order is undecided, since a rougher run with opposed spins, which are slight within the atomic spheres, ended near or below parallel spins and wasn't followed up. DFT often gives a metal weak moments that the real one lacks, so this one's may not be real."]}, "run_times": {"this_property": ["The learned potential PET-OMat, relaxations and nudged elastic bands for a vacancy's hops, then single points of the smaller cell in MACE-MPA-0 (71 atoms, at least 9 paths, minima and saddles relaxed again with 287 atoms): 3.4 min on 16 vCPUs (AMD EPYC).", "The learned potential PET-OMat, finite-difference Hessian to precondition DFT's steps, 3 runs (71 atoms): 40 to 43 s each on 4 vCPUs (AMD EPYC), summing to 2.0 min.", "r²SCAN single point, 6 runs (71 atoms, 36 k-points, spin-polarised): 11 to 75 min each on 16 vCPUs (Intel Xeon), summing to 3.3 h.", "Together these used 54 vCPU-hours."]}}